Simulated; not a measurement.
{"formula": "Ba4AgF10", "space_group": "R-3m", "property": "electric field gradients and quadrupole couplings", "method": {"name": "r²SCAN", "program": "dft", "known_error": "In our tests on 74 crystals, none a known magnet or with a U, 83 quadrupole couplings lay typically 10% from the measured ones, but small ones can be far off, and in four salts with nearly degenerate d orbitals Fe's Mössbauer splittings were mostly 1.6 to 3 times too large."}, "notes": ["The gradients are for atoms at rest. Vzz is the tensor's principal value of largest size. A coupling is the size of eQVzz/h, for the isotope's tabulated quadrupole moment Q (Stone, IAEA, INDC(NDS)-0833, 2021). A site's number counts its element's sites in the structure's order.", "The gradients are those of the magnetic state, whose order, uneven filling of the orbitals or slight distortion can give a site a gradient or an asymmetry that the structure's symmetry forbids. Where it makes a site's atoms differ, the largest is given. An NQR line leaves out the hyperfine field of that order, which would split it.", "The remaining notes are on the crystal's structure and ground state.", "r²SCAN can choose the wrong magnetic order, or give one to a crystal that really has none."], "caution": "The crystal's structure or ground state is in some doubt; see the notes after the results.", "values": {"sites": {"Ag": {"Vzz_1e21_V_per_m2": 22.4, "asymmetry": 0.0}, "Ba1": {"Vzz_1e21_V_per_m2": 0.7, "asymmetry": 0.0, "Vzz_axis": "along c (towards a neighbouring F)", "isotope": "137Ba", "quadrupole_coupling_size_MHz": 3.99, "highest_NQR_line_MHz": 2.0}, "Ba2": {"Vzz_1e21_V_per_m2": -6.68, "asymmetry": 0.0, "Vzz_axis": "along c (towards a neighbouring F)", "isotope": "137Ba", "quadrupole_coupling_size_MHz": 38.1, "highest_NQR_line_MHz": 19.1}, "F1": {"Vzz_1e21_V_per_m2": 10.2, "asymmetry": 0.0}, "F2": {"Vzz_1e21_V_per_m2": 0.051, "asymmetry": 0.0}, "F3": {"Vzz_1e21_V_per_m2": -0.164, "asymmetry": 0.0}, "F4": {"Vzz_1e21_V_per_m2": -3.33, "asymmetry": 0.0}, "F5": {"Vzz_1e21_V_per_m2": -0.095, "asymmetry": 0.0}}}, "structure": {"cell": {"a": 4.363, "c": 50.384}, "sites": [["Ag", "3a", 0, 0, 0], ["Ba", "6c", 0, 0, 0.2023], ["Ba", "6c", 0, 0, 0.3928], ["F", "6c", 0, 0, 0.0414], ["F", "6c", 0, 0, 0.149], ["F", "6c", 0, 0, 0.2559], ["F", "6c", 0, 0, 0.3427], ["F", "6c", 0, 0, 0.4466]], "relaxed_in": "r²SCAN", "starting_structure": "a calculated one from the Alexandria database"}, "ground_state": {"method": "r²SCAN", "program": "dft", "energy_above_hull_meV_per_atom": 55, "magnetic_order": "ferromagnetic", "kind_of_order_is_decided_in_this_method": false}, "notes_on_the_results": {"notes": ["The remaining notes are on the crystal's structure and ground state.", "The magnetic order is undecided, since the lowest states are too close to rank with confidence.", "Without a U, the gap in r²SCAN of a compound with moments on an open d shell can be several times too narrow."]}, "run_times": {"this_property": ["r²SCAN single point with electric field gradients (15 atoms, 200 k-points, spin-polarised): 18 s on 16 vCPUs (AMD EPYC)."]}}